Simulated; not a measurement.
{"reaction": "[CeF₆]²⁻ + F⁻ ⇌ [CeF₇]³⁻", "what": "Binding of F⁻, to give Ce(IV) with 7 × fluoride, at a net charge of −3", "ligand": {"name": "fluoride", "as_a_neutral_molecule": "HF", "SMILES_without_its_movable_protons,_and_with_its_donors_numbered": "[F-:1]"}, "about": "An equilibrium in water at 25 °C and infinite dilution, of the sort that decides what wet etches, cleans and polishes dissolve and keep in solution. A complex here has one central atom, and is given in its lowest form found, with whatever number of bound waters that has. Ions and ligands are crossed to fill series, so many of these species would really precipitate, polymerise or react further, or form too slowly to be seen, and none of that is considered.", "series": ["Binding of F⁻, to give M(IV) with 7 × fluoride, at a net charge of −3", "Binding of L, with a charge of −1, to give Ce(IV) with 7 × L, at a net charge of −3", "Binding of F⁻, to give Ce(IV) with n × fluoride, at a net charge of +4 − n"], "method": {"solvent": "There are two models of the water, both inside a continuum. The fuller one gives each solute 12 explicit outer waters, beyond any that are bound to its centre. The other has no outer waters. The continuum has no hydrogen bonds, and hydrates small or highly charged ions too weakly, so without outer waters a reaction that neutralises charge is often too favourable by many powers of ten.", "structures": "The learned potential OrbMol-v2, with a cheap continuum and corrections from DFT, searched the number of bound waters, the donors, the protons' places, the shape and the conformation. The lowest forms were then relaxed in B3LYP-D4 by PySCF, in C-PCM water with SMD's radii, with def2-SVP on H to F, def2-TZVP on heavier atoms (less the main groups' f functions), and diffuse functions on N, chalcogens and halogens. They were ranked by their free energy in ωB97M-V, the main method, less 8 kJ/mol for each bound water, which is our estimate of its gain from outer waters. The lowest was given outer waters, as were any close second and any likely form with one or two more bound waters, which may last only among outer ones. The lowest of those was then taken, by that method and the potential's vibrations, or by DFT's own where those were in doubt. It's used in every method. The model with no outer waters uses the form from which that cluster was begun, which needn't be its own lowest. Except under its clusters, a species is described below as it is with no outer waters.", "outer_waters": "The learned potential searched about 250 arrangements of the outer waters on that form, and B3LYP-D4 relaxed the whole of the likeliest cluster in which the solute keeps its protons and ligands. Its vibrations are from one-sided differences of DFT's forces, less the potential's estimate of their anharmonic error. A solute X has the chemical potential of X(H₂O)₁₂, less that of (H₂O)₁₂ at a twelfth of the liquid's concentration. One minimum so stands for the liquid's many arrangements. Bound waters may come off as it relaxes, which leaves more than 12 outer ones, and those further ones are subtracted at water's own chemical potential. The solute's conformation isn't searched again among the waters, so it may keep an inner hydrogen bond that they would really open. A free ligand, or an ion with only water's ligands, usually has the mean of two or three independent searches. Any CCSD(T) value with outer waters is ωB97M-V's, plus what CCSD(T) changes in the reaction without them, in which each proton is for this counted as H₃O⁺ less H₂O. There is none if a species has another form among the waters.", "free_energies": "All methods share the terms for nuclear motion: a rigid rotor with B3LYP-D4's unscaled harmonic vibrations, from differences of its forces, with Grimme's free-rotor entropy for modes under about 100 cm⁻¹. Small imaginary wavenumbers, which waters' nearly free turns often give, count as real. The terms include the spin's multiplicity and the symmetry number, which for a complex and its clusters is that of its donors on the nearest ideal polyhedron, halved if it's chiral and its ligand isn't. A linear complex has the whole molecule's, if that is larger. Other forms, conformers and orbital degeneracy aren't counted. Solutes are at 1 mol/L, and water is the pure liquid.", "stand_ins": "So it searched again, with a closed-shell element standing in for the centre, for the forms and outer waters of [CeF₆]²⁻, and for the forms and outer waters of [CeF₇]³⁻. DFT relaxed both results with the real element, and the second was taken if it was clearly lower or a new form.", "energies": "Final energies are single points by PySCF, in the def2-TZVPD basis with density fitting, in SMD's continuum of water at 25 °C, with SMD18's radii for Br and I and at least 2 Å for each metal. Elements past Kr have def2's scalar-relativistic core potentials, and there is no other relativity, no spin–orbit coupling and no counterpoise correction. The second continuum is C-PCM, with 1.2 times the van der Waals radii (1.32 Å for H, and at least 2.4 Å for metals) and no surface tensions. The values in a vacuum are on the same structures. There most ions with two or more negative charges don't bind their last electrons, which only the basis holds in. Ce has def2-TZVP, with no diffuse functions.", "water": "With outer waters, a water molecule's chemical potential is the step from (H₂O)₁₂ to (H₂O)₁₃, by the means of about 16 searches of each. Without them, it's that of one molecule in the continuum, at 55.34 mol/L.", "properties": "Charges, spins and Wiberg's bond orders are of ωB97M-V's orbitals in SMD, in intrinsic atomic orbitals that are built on the free atoms' Hartree–Fock orbitals. The frontier levels are that calculation's too, where the lowest empty one is often a diffuse state, and the dipole is about the centre of mass.", "tests": "Of 464 species that were searched again with twice the starts, 13 came out over 14 kJ/mol lower with outer waters, which is 2.5 powers of ten in a constant, and 13 as much higher. The largest fall was 25 kJ/mol. Of 925 searches of outer waters on ions that had several, 1 ended over 25 kJ/mol above their middle one, or the lower of two. Such a stray is left out, but wouldn't be noticed in a complex with a ligand, which nearly always has only one. In 189 reactions with no outer waters, ωB97M-V/def2-QZVPPD was 2.9 kJ/mol from the main method on average (4.2% of their free energies' mean size). In 189 reactions with no outer waters, ωB97M-V by Psi4 was 0.9 kJ/mol from the main method on average (1.3% of their free energies' mean size).", "runs": "The runs below include those on rival forms, whose warnings needn't apply to the forms that are used."}, "results": [{"model": "with 12 outer waters", "equation": "[CeF₆]²⁻ + F⁻ ⇌ [CeF₇]³⁻", "known_error": "Against 553 binding constants that were measured, or follow from measured constants, ωB97M-V's values with 12 outer waters were 2.5 powers of ten off on average (50% of their mean size), with a mean error of +1.8. The other methods' average misses were: PBE0-D3(BJ) 3.3, r²SCAN-D4 2.9, CCSD(T) 2.5 (on 131). Between like-charged cases that differ only in the ion or the ligand, the 2741 changes were off by 67% of their measured mean size, and 92% of the 1754 of a power of ten or more had the right sign. Within one oxidation state, the 2708 changes were off by 67% of their measured mean size, and 92% of the 1736 of a power of ten or more had the right sign. The check of ωB97M-V, whose marks were 2 powers of ten, 50% and 85%, was missed. For the 270 with a ligand that we class, like this one, as binding by one donor, the mean error was +0.3, with a standard deviation of 1.9. For the 44 with this ligand, the mean error was +0.1, with a standard deviation of 1.5. Too few have this case's charges or this ion to give an error for those.", "scatter": "Independent searches of one solute's outer waters scatter by about 6 kJ/mol, which here is a standard deviation of about 1.5 in the value.", "log₁₀ K of binding": {"ωB97M-V": 0.7, "PBE0-D3(BJ)": -1.0, "r²SCAN-D4": 0.6}, "agreement": "The 3 methods differ in sign, and span 1.7. They share the structures and the model of the water, whose errors aren't in that spread."}, {"model": "with no outer waters", "equation": "[CeF₆]²⁻ + F⁻ ⇌ [CeF₇]³⁻", "known_error": "Against 553 binding constants that were measured, or follow from measured constants, ωB97M-V's values with no outer waters were 9.3 powers of ten off on average (185% of their mean size), with a mean error of +9.3. The other methods' average misses were: PBE0-D3(BJ) 10.0, r²SCAN-D4 10.1, LC-ωPBE-D3(BJ) 10.4, CCSD(T) 9.1 (on 188). Between like-charged cases that differ only in the ion or the ligand, the 2741 changes were off by 121% of their measured mean size, and 93% of the 1754 of a power of ten or more had the right sign. Within one oxidation state, the 2708 changes were off by 120% of their measured mean size, and 93% of the 1736 of a power of ten or more had the right sign. The check of ωB97M-V, whose marks were 2 powers of ten, 50% and 85%, was missed. For the 270 with a ligand that we class, like this one, as binding by one donor, the mean error was +6.9, with a standard deviation of 5.1. For the 44 with this ligand, the mean error was +14.4, with a standard deviation of 3.7. Too few have this case's charges or this ion to give an error for those.", "log₁₀ K of binding": {"ωB97M-V": 1.1, "PBE0-D3(BJ)": -0.7, "r²SCAN-D4": 2.0, "LC-ωPBE-D3(BJ)": -1.7}, "agreement": "The 4 methods differ in sign, and span 3.7, or 336% of ωB97M-V's value. They share the structures and the model of the water, whose errors aren't in that spread.", "in_another_continuum": {"ωB97M-V in C-PCM": 0.4}}], "free_energy's_parts_kJ_per_mol": {"ωB97M-V energy in a vacuum": 588.2, "ωB97M-V SMD solvation": -619.5, "B3LYP-D4 nuclear motion, with spin and symmetry": 24.9, "total with no outer waters": -6.4, "ωB97M-V change to the model with outer waters": 2.5, "total with 12 outer waters": -3.9}, "species": [{"species": "[CeF₆]²⁻", "spin": "singlet", "coordination_number": 6, "shape": "octahedral", "bonds_to_the_centre": [{"donor": "F", "B3LYP-D4_lengths_Å": [2.181, 2.181, 2.181, 2.181, 2.181, 2.181], "ωB97M-V_bond_orders": [0.77, 0.77, 0.77, 0.77, 0.77, 0.77]}], "ωB97M-V_charges_e": {"Ce": 1.33, "F, on average": -0.55}, "ωB97M-V_levels_eV": {"highest filled": -11.858, "lowest empty": -0.401}, "ωB97M-V_dipole_D": 0.03, "ωB97M-V_SMD_solvation_energy_kJ_per_mol": -788.1, "B3LYP-D4_zero_point_energy_kJ_per_mol": 19.4, "B3LYP-D4_symmetric_stretch_of_the_bonds_to_the_centre_cm⁻¹": 475, "symmetry_number": 24, "searched": {"relaxations by the learned potential": 704, "constitutions ranked by DFT": 18, "forms that DFT began to relax": 14}, "its_clusters_with_outer_waters": [{"hydrogen_bonds_given_to_the_outer_waters": 0, "hydrogen_bonds_taken_from_them": 7, "ωB97M-V_charge_on_them_e": -0.35, "B3LYP-D4_bonds_to_the_centre_Å": {"F": [2.141, 2.143, 2.179, 2.182, 2.217, 2.256]}, "ωB97M-V_chemical_potential_less_that_with_no_outer_waters_kJ_per_mol": -9.6}]}, {"species": "F⁻", "spin": "singlet", "ωB97M-V_most_negative_donor's_charge_e": -1.0, "ωB97M-V_levels_eV": {"highest filled": -10.196, "lowest empty": 3.901}, "ωB97M-V_dipole_D": 0.0, "ωB97M-V_SMD_solvation_energy_kJ_per_mol": -358.7, "B3LYP-D4_zero_point_energy_kJ_per_mol": 0.0, "symmetry_number": 1, "its_clusters_with_outer_waters": [{"hydrogen_bonds_given_to_the_outer_waters": 0, "hydrogen_bonds_taken_from_them": 5, "ωB97M-V_charge_on_them_e": -0.36, "ωB97M-V_chemical_potential_less_that_with_no_outer_waters_kJ_per_mol": -73.5}, {"hydrogen_bonds_given_to_the_outer_waters": 0, "hydrogen_bonds_taken_from_them": 4, "ωB97M-V_charge_on_them_e": -0.35, "ωB97M-V_chemical_potential_less_that_with_no_outer_waters_kJ_per_mol": -68.4}, {"hydrogen_bonds_given_to_the_outer_waters": 0, "hydrogen_bonds_taken_from_them": 4, "ωB97M-V_charge_on_them_e": -0.33, "ωB97M-V_chemical_potential_less_that_with_no_outer_waters_kJ_per_mol": -70.5}]}, {"species": "[CeF₇]³⁻", "spin": "singlet", "coordination_number": 7, "shape": "capped octahedral", "bonds_to_the_centre": [{"donor": "F", "B3LYP-D4_lengths_Å": [2.23, 2.234, 2.238, 2.243, 2.243, 2.247, 2.257], "ωB97M-V_bond_orders": [0.68, 0.67, 0.67, 0.66, 0.66, 0.66, 0.63]}], "ωB97M-V_charges_e": {"Ce": 1.31, "F, on average": -0.61}, "ωB97M-V_levels_eV": {"highest filled": -10.908, "lowest empty": -0.117}, "ωB97M-V_dipole_D": 0.83, "ωB97M-V_SMD_solvation_energy_kJ_per_mol": -1766.2, "B3LYP-D4_zero_point_energy_kJ_per_mol": 23.9, "B3LYP-D4_symmetric_stretch_of_the_bonds_to_the_centre_cm⁻¹": 441, "symmetry_number": 3, "searched": {"relaxations by the learned potential": 880, "constitutions ranked by DFT": 15, "forms that DFT began to relax": 22}, "B3LYP-D4_harmonic_wavenumbers_cm⁻¹": "8i 37 150 152 163 170 180 186 197 229 234 279 292 299 318 325 332 441", "B3LYP-D4_atoms_Å": "Ce 0.000 0.000 0.000; F 2.007 -0.969 -0.254; F -0.051 -0.730 -2.121; F 1.111 0.899 1.733; F -1.373 1.643 0.653; F -2.083 -0.809 -0.319; F 0.881 1.735 -1.098; F -0.175 -1.644 1.496", "its_clusters_with_outer_waters": [{"hydrogen_bonds_given_to_the_outer_waters": 0, "hydrogen_bonds_taken_from_them": 12, "ωB97M-V_charge_on_them_e": -0.68, "B3LYP-D4_bonds_to_the_centre_Å": {"F": [2.196, 2.209, 2.211, 2.231, 2.256, 2.283, 2.309]}, "ωB97M-V_chemical_potential_less_that_with_no_outer_waters_kJ_per_mol": -78.0}], "the_first_cluster's_B3LYP-D4_atoms_Å": "Ce 0.000 0.000 0.000; F 1.585 1.270 0.834; F 0.055 -1.109 1.964; F 1.561 -1.530 -0.338; F -1.195 1.273 1.354; F 1.103 0.705 -1.902; F -1.307 -1.729 -0.530; F -1.592 0.957 -1.327; O 0.295 -0.054 -4.372; O -0.252 3.020 -2.433; H 0.652 0.214 -3.494; H -0.681 0.022 -4.250; H 0.500 2.395 -2.403; H -0.958 2.449 -2.058; O -0.986 -3.581 1.503; H -1.256 -3.209 0.642; H -0.543 -2.800 1.898; O 0.410 -2.740 -4.257; H 0.537 -3.127 -5.136; H 0.420 -1.751 -4.386; O 3.778 0.896 -2.293; H 4.034 0.025 -2.670; H 2.814 0.818 -2.126; O 2.394 -3.065 -2.351; H 2.067 -2.511 -1.604; H 1.691 -3.002 -3.039; O -2.060 -2.711 -2.934; H -1.784 -2.413 -2.038; H -1.215 -2.837 -3.420; O 2.046 2.184 3.333; H 1.891 1.910 2.402; H 1.475 2.977 3.467; O 4.442 -1.611 -3.377; H 5.262 -1.959 -2.996; H 3.721 -2.181 -2.998; O 0.281 4.868 -0.513; H -0.012 5.729 -0.848; H 0.092 4.226 -1.248; O -2.405 -0.029 -3.683; H -2.174 0.369 -2.810; H -2.406 -0.996 -3.497; O 0.364 4.356 3.736; H -0.243 4.248 2.955; H 0.815 5.201 3.587; O 0.658 -0.015 4.366; H 1.158 0.784 4.083; H 0.410 -0.441 3.516; O -1.243 3.936 1.597; H -0.724 4.281 0.831; H -1.236 2.956 1.488"}], "run_times": ["a search by a learned potential (OrbMol-v2, with a cheap continuum), with single points by B3LYP-D4 in C-PCM water in PySCF, 2 runs (3 to 10 atoms): 18 to 82 s each on 8 vCPUs (AMD EPYC).", "relaxation of the likeliest forms by B3LYP-D4 in C-PCM water, in PySCF, 8 runs (7 to 14 atoms): 28 to 834 s each on 8 vCPUs (AMD EPYC, Intel Xeon).", "a search by a learned potential (OrbMol-v2, with a cheap continuum), with single points and forces by B3LYP-D4 in C-PCM water in PySCF (16 atoms): 231 s on 8 vCPUs (Intel Xeon).", "a search by a learned potential (OrbMol-v2, with a cheap continuum and a closed-shell stand-in for the centre), with single points by B3LYP-D4 in C-PCM water in PySCF (10 atoms): 82 s on 8 vCPUs (AMD EPYC).", "a search by a learned potential (OrbMol-v2, with a cheap continuum and a closed-shell stand-in for the centre), with single points and forces by B3LYP-D4 in C-PCM water in PySCF (16 atoms): 334 s on 8 vCPUs (Intel Xeon).", "relaxation of the likeliest forms by B3LYP-D4 in C-PCM water, in PySCF (3 atoms): 17 s on 4 vCPUs (AMD EPYC).", "vibrations by B3LYP-D4 in C-PCM water, in PySCF, 2 runs (3 to 7 atoms): 5 to 292 s each on 4 vCPUs (AMD EPYC, Intel Xeon).", "def2-TZVPD single points in PySCF, in four functionals in SMD water, and in ωB97M-V also in C-PCM and a vacuum, 6 runs (1 to 8 atoms): 8 to 264 s each on 4 vCPUs (AMD EPYC, Intel Xeon).", "a search for forms with more bound waters by a learned potential (OrbMol-v2, with a cheap continuum), with single points by B3LYP-D4 in C-PCM water in PySCF, 2 runs (13 to 14 atoms): 53 to 78 s each on 8 vCPUs (Intel Xeon).", "a search of outer waters by a learned potential (OrbMol-v2, with a cheap continuum), 7 runs (37 to 50 atoms): 409 to 1,593 s each on 32 vCPUs (AMD EPYC, Intel Xeon).", "relaxation with outer waters by B3LYP-D4 in C-PCM water, in PySCF, 11 runs (37 to 50 atoms): 219 to 3,181 s each on 16 vCPUs (AMD EPYC, Intel Xeon).", "a search of outer waters by a learned potential (OrbMol-v2, with a cheap continuum), with a closed-shell stand-in for the centre, 4 runs (43 to 50 atoms): 872 to 1,638 s each on 32 vCPUs (AMD EPYC).", "def2-TZVPD single points in PySCF, in three functionals in SMD water, 2 runs (43 to 44 atoms): 1,009 to 1,417 s each on 16 vCPUs (AMD EPYC).", "def2-TZVPD single points in PySCF, in three functionals in SMD water, 2 runs (49 to 50 atoms): 866 to 872 s each on 32 vCPUs (AMD EPYC, Intel Xeon).", "vibrations with outer waters by B3LYP-D4 in C-PCM water, in PySCF, 7 runs (37 to 50 atoms): 590 to 3,185 s each on 32 vCPUs (AMD EPYC, Intel Xeon).", "single point by B3LYP-D4 in C-PCM water, in PySCF (1 atoms): 10 s on 4 vCPUs (AMD EPYC).", "def2-TZVPD single points in PySCF, in three functionals in SMD water, 3 runs (37 atoms): 510 to 528 s each on 8 vCPUs (AMD EPYC).", "a search by a learned potential (OrbMol-v2, with a cheap continuum), with single points by B3LYP-D4 in C-PCM water in PySCF (11 atoms): 61 s on 16 vCPUs (Intel Xeon).", "a search by a learned potential (OrbMol-v2, with a cheap continuum), with single points and forces by B3LYP-D4 in C-PCM water in PySCF (14 atoms): 234 s on 16 vCPUs (AMD EPYC).", "a search by a learned potential (OrbMol-v2, with a cheap continuum and a closed-shell stand-in for the centre), with single points by B3LYP-D4 in C-PCM water in PySCF (11 atoms): 61 s on 16 vCPUs (Intel Xeon).", "a search by a learned potential (OrbMol-v2, with a cheap continuum and a closed-shell stand-in for the centre), with single points and forces by B3LYP-D4 in C-PCM water in PySCF (14 atoms): 205 s on 16 vCPUs (AMD EPYC).", "vibrations by B3LYP-D4 in C-PCM water, in PySCF (8 atoms): 161 s on 16 vCPUs (Intel Xeon)."]}